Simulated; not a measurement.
{"subject": "Segregation of Ca to the coincidence interface of Cu(111) with bcc Ta(110)", "series": ["Guests at the coincidence interface of Cu(111) with bcc Ta(110), in which the guest changes", "Ca at the interfaces of Cu (fcc), in which the other material or the faces that meet changes"], "method": "Plane-wave PAW r²SCAN, at a cutoff of 450 eV, with no spin–orbit coupling, zero-point energy or entropy. The periodic cell has 138 sites and one guest for every 0.78 nm² of the interface, 8.8 Å from its images. Its size is fixed, and its second interface, whose atoms are held, is 14.7 Å away across the Cu. The learned potential PET-MAD proposed forms at the interface from 43 starts. r²SCAN relaxed 8 of those forms, mostly the likeliest to be lowest. The perfect crystal, in a cell of 108 sites, was searched likewise. The starts had the guest both on sites and in holes, and an atom that it replaces goes to the perfect crystal. A guest beside a vacancy wasn't tried, and a large one may lie lower there. Nor was it tried on the sites of the Ta or inside that, where it may lie lower. Relaxations ran to 0.015 eV/Å, looser than the program's default, on 5 k-points with a Gaussian smearing of 0.25 eV. Each energy is a single point on 31 k-points, at a smearing of 0.15 eV, with a search for lower electronic states, extrapolated to no smearing. In those the program solves a few k-points and interpolates to the rest, which isn't its default, and the search's trials take a coarser mesh. The other cells' meshes are about as dense. The other methods are such single points on r²SCAN's lowest structures, scaled to their own volume of Cu: PBEsol (360 eV, lengths × 0.9964) and RPBE (360 eV, lengths × 1.0269). Neighbours are an element's atoms up to 1.25 times as far as its nearest. A segregation energy is a form's energy less that of the guest's lowest form in the perfect crystal, so a negative one means that the interface binds it. Whether the guest would dissolve or precipitate isn't tested.", "known_errors": "In our tests on 6 cases at interfaces, twice the area moved the lowest segregation energy by 0.04 eV on average (8% of the mean size, and at most 0.11 eV), and the change in the work of separation by 0.07 eV on average (8% of the mean size, and at most 0.18 eV). Harder searches on other potentials found a form over 0.05 eV lower, in the bulk or at the interface, in none of 20 random cases, and on the faces in 4 of 20. None of those tests had a compound wire or SiO2. ", "lab_check": "Too few measurements could be compared to pass or fail our segregation energies at interfaces. Against the only one, a loosely measured enthalpy at Al's interface with Al₂O₃, r²SCAN bound the guest too weakly, by 57% of the measured size.", "clean_interface": {"method": "r²SCAN", "surface_cells_of_wire_and_partner": [14, 10], "angle_between_their_shortest_lattice_vectors_deg": 10.2, "wire_strain_percent": 0, "partner_principal_strains_percent": [3.1, -2.7], "wire_thickness_A": 14.7, "partner_thickness_A": 9.2, "wire_atoms_in_a_full_layer": 14, "wire_atoms_added_at_the_interface": 0, "wires_outer_layers": [{"atoms": 14, "spacing_from_the_partners_first_layer_A": 2.31}], "pairs_across_the_interface": {"Cu-Ta": {"shortest_A": 2.53, "within_3.62_A": {"pairs_per_nm2": 58.1, "mean_A": 2.99}}}, "work_of_separation_J_m2": 3.49, "work_of_parting_one_layer_within_the_wire_J_m2": 3.08, "found_by": "learned potentials' searches over translations and the number of the wire's atoms, with the lowest forms relaxed in r²SCAN. The orientation and termination were chosen, and the interface was kept sharp."}, "in_the_perfect_crystal": [{"form": "in place of Cu", "r²SCAN": {"site_without_the_guest": {"neighbours": "12 Cu at a mean 2.53 Å", "Voronoi_volume_A3": 11.4}, "guest_to_neighbours_A": {"Cu": [2.67, 2.67, 2.67, 2.67, 2.67, 2.67, 2.67, 2.67, 2.67, 2.67, 2.67, 2.67]}, "guest_Voronoi_volume_A3": 13.4, "largest_move_of_the_host_A": 0.14, "guest_Bader_charge_e": 1.2}}], "at_the_interface": [{"form": "in place of Cu, 3.1 Å from the plane", "such_places_per_nm2": 1.29, "r²SCAN": {"site_without_the_guest": {"neighbours": "12 Cu at a mean 2.56 Å", "Voronoi_volume_A3": 11.8}, "guest_to_neighbours_A": {"Cu": [2.65, 2.65, 2.66, 2.66, 2.68, 2.69, 2.69, 2.75, 2.76, 2.81, 2.82, 2.86]}, "guest_Voronoi_volume_A3": 14.2, "largest_move_of_the_host_A": 0.3, "guest_Bader_charge_e": 1.22, "segregation_energy_eV": -0.45}}, {"form": "in place of Cu, 3.2 Å from the plane", "such_places_per_nm2": 1.29, "r²SCAN": {"site_without_the_guest": {"neighbours": "12 Cu at a mean 2.56 Å", "Voronoi_volume_A3": 11.8}, "guest_to_neighbours_A": {"Cu": [2.65, 2.67, 2.67, 2.67, 2.67, 2.68, 2.69, 2.73, 2.78, 2.8, 2.82, 2.85]}, "guest_Voronoi_volume_A3": 14.2, "largest_move_of_the_host_A": 0.41, "guest_Bader_charge_e": 1.23, "segregation_energy_eV": -0.44}}, {"form": "in place of Cu, 3.2 Å from the plane", "such_places_per_nm2": 1.29, "r²SCAN": {"site_without_the_guest": {"neighbours": "12 Cu at a mean 2.54 Å", "Voronoi_volume_A3": 11.6}, "guest_to_neighbours_A": {"Cu": [2.64, 2.64, 2.64, 2.65, 2.67, 2.69, 2.69, 2.73, 2.79, 2.79, 2.8, 2.83, 3.3]}, "guest_Voronoi_volume_A3": 14.1, "largest_move_of_the_host_A": 0.47, "guest_Bader_charge_e": 1.22, "segregation_energy_eV": -0.3}}, {"form": "in place of Cu, 3.2 Å from the plane", "such_places_per_nm2": 1.29, "r²SCAN": {"site_without_the_guest": {"neighbours": "12 Cu at a mean 2.55 Å", "Voronoi_volume_A3": 11.6}, "guest_to_neighbours_A": {"Cu": [2.65, 2.66, 2.66, 2.67, 2.67, 2.69, 2.69, 2.69, 2.76, 2.79, 2.8, 2.8, 3.29]}, "guest_Voronoi_volume_A3": 14.0, "largest_move_of_the_host_A": 0.5, "guest_Bader_charge_e": 1.22, "segregation_energy_eV": -0.27}}, {"form": "in place of Cu, 3.2 Å from the plane", "such_places_per_nm2": 1.29, "r²SCAN": {"site_without_the_guest": {"neighbours": "12 Cu at a mean 2.54 Å", "Voronoi_volume_A3": 11.6}, "guest_to_neighbours_A": {"Cu": [2.64, 2.64, 2.66, 2.66, 2.66, 2.68, 2.71, 2.72, 2.74, 2.74, 2.79, 2.79, 3.29]}, "guest_Voronoi_volume_A3": 13.9, "largest_move_of_the_host_A": 0.3, "guest_Bader_charge_e": 1.21, "segregation_energy_eV": -0.21}}, {"form": "in place of Cu, 3.2 Å from the plane", "such_places_per_nm2": 1.29, "r²SCAN": {"site_without_the_guest": {"neighbours": "12 Cu at a mean 2.54 Å", "Voronoi_volume_A3": 11.6}, "guest_to_neighbours_A": {"Cu": [2.64, 2.65, 2.65, 2.66, 2.67, 2.67, 2.68, 2.72, 2.72, 2.74, 2.75, 2.76]}, "guest_Voronoi_volume_A3": 13.8, "largest_move_of_the_host_A": 0.27, "guest_Bader_charge_e": 1.21, "segregation_energy_eV": -0.16}}, {"form": "in place of Cu, 1.0 Å from the plane (the roomiest site)", "such_places_per_nm2": 1.29, "r²SCAN": {"site_without_the_guest": {"neighbours": "9 Cu at a mean 2.60 Å and 4 Ta at a mean 2.98 Å", "Voronoi_volume_A3": 13.2}, "guest_to_neighbours_A": {"Cu": [2.59, 2.65, 2.66, 2.7, 2.7, 2.71, 2.72, 2.79, 2.81], "Ta": [2.9, 3.32, 3.37, 3.37]}, "guest_Voronoi_volume_A3": 15.4, "largest_move_of_the_host_A": 0.35, "guest_Bader_charge_e": 1.2, "segregation_energy_eV": 0.11}}, {"form": "in place of Cu, 3.4 Å from the plane (the tightest site)", "such_places_per_nm2": 1.29, "r²SCAN": {"site_without_the_guest": {"neighbours": "12 Cu at a mean 2.52 Å", "Voronoi_volume_A3": 11.2}, "guest_to_neighbours_A": {"Cu": [2.64, 2.64, 2.64, 2.65, 2.65, 2.65, 2.65, 2.66, 2.66, 2.67, 2.67, 2.71]}, "guest_Voronoi_volume_A3": 13.2, "largest_move_of_the_host_A": 0.34, "guest_Bader_charge_e": 1.18, "segregation_energy_eV": 0.19}}], "lowest_form": {"segregation_energy_eV": {"r²SCAN": -0.45, "PBEsol": -0.46, "RPBE": -0.59}, "agreement": "The methods agree on the sign. In r²SCAN, PBEsol and RPBE the interface binds the guest. They span 0.14 eV, or 24% of the largest."}, "cohesion": {"method": "The cell is parted between its two materials by 13 Å of vacuum, with a dipole correction, and relaxed. The change in the work of separation is the guest's energy on the faces less that in its lowest form at the interface (Rice and Wang's measure), so a positive one strengthens it and a negative one embrittles it. This is ideal brittle parting, with no plasticity, and it matters only as far as the guest gathers there. r²SCAN relaxed 6 of the potential's forms on the faces. The two materials stay joined at the cell's second interface.", "lab_check": "This sort missed its lab check, of the sign of a guest's effect on adhesion. With the guest in the lowest form that counted on either face, r²SCAN (in some cases r²SCAN+rVV10) had the right sign in 12 of 13 cases where it lowers a measured adhesion, and in 6 of 11 where it raises one (3 of 11 before we found values on oxides' faces unsound, and stopped counting them). With the guest kept on the wire's face those were 9 of 13 and 9 of 11. Most of the measurements are loose, and a bare face can be far more reactive than a real one.", "doubts": ["Some of these results are doubtful; see the notes after them."], "with_the_guest_on_the_face_of_the_wire": {"form": "in place of Cu, 1.3 Å beyond the outermost plane of the face of Cu", "r²SCAN": {"site_without_the_guest": {"neighbours": "9 Cu at a mean 2.52 Å"}, "guest_off_that_site_A": 1.3, "guest_to_neighbours_A": {"Cu": [2.89, 2.89, 2.9, 2.9, 2.9, 2.9, 3.59, 3.59, 3.6]}, "largest_move_of_the_host_A": 0.09, "guest_Bader_charge_e": 1.39, "change_in_work_function_eV": -1.2, "segregation_energy_eV": -2.44}, "change_in_work_of_separation_eV_per_guest": {"r²SCAN": -1.99, "PBEsol": -1.91, "RPBE": -1.3}, "at_this_coverage": {"r²SCAN": {"J_m2": -0.41, "percent_of_the_clean_work": -11.8}}, "agreement": "The methods agree on the sign. In r²SCAN, PBEsol and RPBE it lowers the work of this parting, which isn't the easiest. They span 0.69 eV, or 35% of the largest."}, "with_the_guest_on_the_face_of_the_other_material": {"form": "added, 2.6 Å beyond the outermost plane of the face of Ta", "r²SCAN": {"guest_to_neighbours_A": {"Ta": [3.17, 3.17, 3.46, 3.47]}, "largest_move_of_the_host_A": 0.06, "guest_Bader_charge_e": 1.22, "change_in_work_function_eV": -2.04, "segregation_energy_eV": -2.44}, "change_in_work_of_separation_eV_per_guest": {"r²SCAN": -2.0, "PBEsol": -1.82}, "at_this_coverage": {"r²SCAN": {"J_m2": -0.41, "percent_of_the_clean_work": -11.8}}}, "notes_on_the_results": {"doubts": ["The clean Cu parts more easily within itself, so this isn't where the joint would break, and its own atoms may also gain by staying on the other face."]}}, "structure": {"about": "The lowest form at the interface, relaxed in r²SCAN, in Å, from the guest outwards. The interface is normal to z.", "cell": [[7.585, 4.379, 0.0], [-2.528, 8.758, 0.0], [0.913, 1.747, 23.986]], "atoms": "Ca 0.00 0.00 0.00; Cu -1.35 -2.27 -0.21; Cu 1.34 2.27 -0.29; Cu -0.26 1.46 2.21; Cu 1.37 -2.26 -0.36; Cu -1.34 2.28 -0.43; Cu 2.67 0.00 -0.23; Cu -2.67 0.01 -0.30; Cu -1.52 -0.90 2.11; Cu 1.63 -0.72 2.11; Cu -0.02 -1.47 -2.39; Cu 1.28 0.77 -2.39; Cu -1.30 0.77 -2.43; Cu 0.20 -2.77 1.84; Cu -2.59 1.52 1.65; Cu 2.54 1.51 1.88; Cu -2.52 -1.43 -2.33; Cu 2.51 -1.41 -2.38; Cu 0.02 2.92 -2.44; Cu 1.13 3.54 1.86; Cu -1.26 3.70 1.52; Ta 0.09 -0.82 4.19; Cu -0.01 -4.29 -0.40; Cu 2.66 -3.01 1.59; Cu -3.91 -0.68 1.83; Cu 0.04 4.35 -0.45; Cu -3.79 -2.18 -0.24; Cu -2.56 -3.06 1.89; Cu 3.84 -2.19 -0.41; Cu -3.81 2.25 -0.37; Cu 3.99 -0.87 1.75; Cu -1.28 -3.61 -2.40; Cu 3.79 0.77 -2.35; Cu 1.27 -3.63 -2.45; Cu 2.54 2.96 -2.37; Cu -3.80 0.78 -2.40; Cu -2.54 2.97 -2.46; Cu 1.23 -0.70 -4.43; Cu -1.29 -0.70 -4.43; Cu -0.01 1.50 -4.47; Ta 1.21 1.80 4.22; Ta -2.18 0.89 4.14; Cu -2.49 -4.40 -0.33; Cu 2.49 4.43 -0.31; Cu 2.51 1.51 -4.43; Cu -0.02 -2.89 -4.47; Ta 3.41 0.06 4.14; Ta 2.35 -2.57 4.09; Cu -2.55 1.53 -4.49; Cu -1.11 -5.02 1.77; Ta -0.94 -3.44 4.11; Ta -1.15 3.53 4.06; Ta -3.21 -1.71 4.18; Cu 1.28 5.15 -2.45; Cu -2.56 -2.87 -4.42; Cu 3.77 -0.68 -4.44; Cu -3.81 -0.68 -4.43; Cu 2.53 -2.87 -4.48; Cu 1.27 3.70 -4.49; Cu -1.26 3.70 -4.50; Ta 2.14 4.45 4.12; Cu -0.04 0.05 -6.49; Cu 2.56 5.79 1.76; Ta -4.44 2.69 4.08; Ta -0.52 1.36 6.45; Ta 1.76 -0.41 6.44; Ta -1.53 -1.27 6.46; Cu -2.53 -5.79 -2.44; Cu -1.27 -5.05 -4.49; Cu 2.48 0.04 -6.46; Cu -5.05 1.52 -4.50; Cu -1.30 -2.15 -6.47; Cu 1.24 -2.15 -6.49; Cu -2.56 0.08 -6.49; Cu 1.24 2.25 -6.53; Cu -1.28 2.27 -6.55; Ta 0.74 -3.03 6.38; Ta 2.77 2.23 6.47; Ta -3.81 0.48 6.42; Ta 0.49 3.99 6.39; Ta -2.79 3.10 6.37; Cu -3.84 -2.13 -6.46; Ta 4.03 -2.14 6.38; Cu 3.78 -2.13 -6.54; Cu 0.00 -4.33 -6.56; Ta -2.53 -3.90 6.42; Cu 0.00 4.44 -6.57; Cu -3.80 2.27 -6.59; Cu -2.56 -4.33 -6.49; Cu 2.52 4.46 -6.56; Cu -0.03 -1.45 -8.49; Cu 1.24 0.77 -8.53; Cu -1.30 0.82 -8.54; Ta 0.11 -0.84 8.76; Cu -2.58 -1.37 -8.45; Cu 2.48 -1.41 -8.54; Ta 1.12 1.79 8.77; Ta -2.16 0.90 8.75; Cu -0.03 2.99 -8.63; Cu -1.31 -3.62 -8.55; Ta 3.40 0.02 8.74; Ta 2.39 -2.60 8.69; Ta -0.89 -3.47 8.70; Cu 1.23 -3.58 -8.64; Cu 2.52 3.02 -8.59; Ta -1.15 3.53 8.69; Ta -3.17 -1.73 8.77; Cu -3.80 0.85 -8.67; Cu -2.55 3.02 -8.71; Cu -3.86 -3.59 -8.45; Ta 2.14 4.42 8.72; Ta -4.42 2.66 8.69; Cu 1.23 5.17 -8.65; Cu -1.28 -0.72 -10.42; Cu 0.05 1.42 -10.60; Cu 1.14 -0.72 -10.61; Cu -2.59 -5.78 -8.63; Cu 2.52 1.59 -10.62; Cu -2.65 -2.80 -10.40; Cu -0.21 -2.95 -10.71; Ta -0.52 1.37 11.06; Ta 1.78 -0.43 11.01; Cu -2.38 1.63 -10.80; Cu 3.62 -0.54 -10.57; Ta -1.49 -1.31 11.07; Cu 2.46 -2.74 -10.70; Cu -3.68 -0.56 -10.72; Cu 1.26 3.64 -10.72; Ta 0.77 -3.05 10.97; Cu -1.20 3.82 -10.79; Ta 2.77 2.20 11.05; Ta -3.83 0.45 11.00; Ta 0.49 4.00 11.00; Ta -2.81 3.09 10.96; Ta 4.04 -2.17 10.98; Ta -2.51 -3.95 11.01; Cu -1.49 -5.12 -10.80; Cu -5.18 1.45 -10.78"}, "run_times": ["relaxations with the learned potential PET-MAD, which propose the guest's sites, 3 runs (108 to 138 atoms): 90 to 299 s each on 16 vCPUs (AMD EPYC, Intel Xeon).", "r²SCAN relaxation, 16 runs (108 to 138 atoms): 95 to 2,077 s each on 8 vCPUs (AMD EPYC, AMD EPYC 9755, Intel Xeon).", "r²SCAN single point, with a search for lower electronic states, in the DFT code, 10 runs (108 to 138 atoms): 354 to 2,683 s each on 16 vCPUs (AMD EPYC, AMD EPYC 9755, Intel Xeon, Intel Xeon 6975P-C).", "PBEsol stresses of the perfect crystal, for its lattice, in the DFT code (1 atoms): 4 s on 16 vCPUs (AMD EPYC).", "PBEsol single point, with a search for lower electronic states, in the DFT code, 2 runs (108 atoms): 319 to 451 s each on 8 vCPUs (AMD EPYC).", "RPBE stresses of the perfect crystal, for its lattice, in the DFT code (1 atoms): 5 s on 16 vCPUs (AMD EPYC).", "RPBE single point, with a search for lower electronic states, in the DFT code, 2 runs (108 atoms): 466 s each on 8 vCPUs (AMD EPYC).", "r²SCAN single point, with a search for lower electronic states, in the DFT code (138 atoms): 59 s on one H200.", "PBEsol single point, with a search for lower electronic states, in the DFT code (138 atoms): 956 s on 16 vCPUs (AMD EPYC 9755).", "PBEsol single point, with a search for lower electronic states, in the DFT code, 5 runs (138 to 139 atoms): 29 to 44 s each on one H100.", "RPBE single point, with a search for lower electronic states, in the DFT code (138 atoms): 1,058 s on 16 vCPUs (AMD EPYC).", "RPBE single point, with a search for lower electronic states, in the DFT code, 4 runs (138 to 139 atoms): 28 to 39 s each on one H100.", "r²SCAN relaxation (138 atoms): 17 s on one H200.", "r²SCAN relaxation, 6 runs (138 to 139 atoms): 283 to 818 s each on 16 vCPUs (AMD EPYC, Intel Xeon, Intel Xeon 6975P-C).", "r²SCAN single point, with a search for lower electronic states, in the DFT code, 4 runs (138 to 139 atoms): 87 to 119 s each on one H100.", "r²SCAN relaxation, 2 runs (138 to 139 atoms): 30 to 31 s each on one H100.", "RPBE single point, with a search for lower electronic states, in the DFT code (138 atoms): 44 s on one H200."]}